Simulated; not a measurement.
{"material": "amorphous HfSiO₄", "defect": "Sb in place of Hf", "method": "These results are calculated by density functional theory, in the hybrid HSE06 unless a key names another functional. The film is modelled by 6 periodic cells, with no surface, which were chosen from 8 for a low energy, a wide gap and few dangling bonds. First the learned potential PET-MAD-S 1.6 quenched them from the melt at about 70 K/ps, with springs to keep hot anions from pairing. r²SCAN then aged each by keeping whichever of over 100 local disturbances lowered it, and r²SCAN+rVV10 relaxed it to zero stress. Plain r²SCAN then relaxed its atoms once more. Each site is a random Hf atom of a cell. The film only relaxes about the defect, and isn't melted or annealed with it, so an impurity that was there during growth may be bonded otherwise. Our plane-wave PAW DFT code relaxed each charge at fixed volume and spin, first in r²SCAN (500 eV) from distorted starts and from the neighbouring charges' structures, and then in HSE06 (450 eV) from the best of those, at Γ. Spin–orbit coupling and zero-point motion are left out. Charged cells have Kumagai and Oba's correction, and vertical levels that of Gake et al., both in our own code, with the film's dielectric constants from perturbation theory in r²SCAN, at Γ in one to three of its cells.", "known_error": "In our tests, mostly on vacancies, H and main-group guests in oxides and nitrides, a site's thermodynamic level in HSE06 moved by 0.05 eV in VASP at the same structures (root mean square), by 0.2 in a cell four times as large, and by 0.2 with 60% more starts, which moved a mean of six sites by 0.1. Most hardly moved, and a few by 1 eV or more. Those starts moved HSE06's vertical levels by 0.4 eV, and formation energies in both HSE06 and r²SCAN by 0.2, apart from two sites in Si₃N₄. Where we compared them, HSE06's gaps of such cells lay from about 1.5 eV under measured ones (SiO₂ and AlN) to about 1 over (Nb₂O₅), so whether a level near an edge is in a real film's gap isn't settled.", "check_against_measurements": "In HSE06, eleven vertical levels in amorphous oxides were 0.9 eV from measured absorption, photoemission and detrapping energies (root mean square), which misses our bar of 0.6, though an absorption also has the attraction that these leave out. The error in a change was 1.2 eV, against 2.1 for predicting none. HSE06's thermodynamic levels in two silicate glasses failed against redox potentials in melts: under 80% of pairs were in order, and changes were worse than predicting none. A melt compensates each charge and these cells don't, and the errors follow the defect's charge, by about 1 eV for each unit.", "definitions": "A level is the Fermi level at which two relaxed charges are equal in energy, whatever barrier lies between them. A vertical level keeps the atoms of its first charge, and has no attraction between electron and hole. Each method's edges are its own highest filled and lowest empty levels of the same cell with nothing added. They can be tail states, and they and the film's own traps can lie on the miscoordinated atoms that a fast quench leaves. U is the level at which a charge gains an electron less that at which it loses one. It is given only at sites where every carrier is on or beside the defect, and the spin on the Sb changes in both steps with no bond between anions made or broken, so its mean needn't be the difference of the mean levels. A carrier counts as spread if under about half of it lies in a sphere of 15 atoms' volume. So small a cell can't hold a shallow, hydrogen-like state. A state with no unpaired electron is spin-restricted. Each method has its own state of each charge, which is the lowest that it found, except that one with a spread carrier has to be 0.7 eV lower to count, and one with a carrier trapped elsewhere 0.5 eV. Charges that weren't tried can be lower, as the film itself can trap further carriers. A bond is any contact within 0.45 Å of the covalent radii's sum that no third atom bridges at over 80°. Formation energies have the Fermi level at the method's own valence edge, and exchange atoms with rhombohedral Sb and hcp Hf. They leave out what the glass itself gained, where undoing the defect shows a gain. If the Sb held all the change, its formal valence would be the charge plus 4. An atom's spin or share is that in its Voronoi cell.", "charges_tried": ["+1", "0", "−1"], "site": "6 of 6", "place_angstrom": [5.01, 0.48, 4.88], "bonds_of_the_Hf_that_was_there_in_r2scan": "O at 1.97, O at 1.99, O at 2.03, O at 2.07, O at 2.44, O at 2.47, O at 2.81 Å", "the_host_cells_atoms_by_number_of_bonds_in_r2scan": {"Hf": {"5": 3, "6": 12, "7": 3}, "O": {"2": 36, "3": 36}, "Si": {"4": 18}}, "structure_before_relaxing_made_from_the_r2scan_host": {"lattice_angstrom": [[11.503, -0.005, 0.246], [-0.005, 11.708, -0.087], [0.246, -0.087, 11.244]], "positions_angstrom": {"Hf1": [4.73, 9.12, 5.4], "Hf2": [11.22, 11.03, 1.56], "Hf3": [3.26, 10.63, 8.06], "Hf4": [6.1, 2.56, 10.02], "Hf5": [11.15, 4.14, 5.41], "Hf6": [0.31, 0.24, 9.45], "Hf7": [7.0, 9.18, 3.42], "Hf8": [7.96, 3.81, 1.02], "Hf9": [8.44, 10.36, 5.98], "Hf10": [10.75, 2.57, 1.66], "Hf11": [3.76, 6.9, 3.51], "Hf12": [0.2, 5.58, 2.58], "Hf13": [6.19, 4.19, 4.73], "Hf14": [1.15, 3.53, 7.86], "Hf15": [9.31, 4.44, 9.1], "Hf16": [8.78, 1.14, 3.91], "Hf17": [2.84, 3.65, 4.81], "O18": [5.08, 11.12, 8.54], "O19": [7.39, 2.62, 5.31], "O20": [8.07, 10.08, 10.47], "O21": [9.92, 3.2, 11.4], "O22": [4.56, 1.51, 2.3], "O23": [4.51, 2.45, 4.93], "O24": [8.38, 10.76, 4.04], "O25": [1.13, 10.72, 4.95], "O26": [1.14, 11.14, 7.56], "O27": [5.47, 7.88, 3.83], "O28": [8.85, 7.53, 6.06], "O29": [4.18, 7.17, 1.52], "O30": [2.45, 2.82, 10.64], "O31": [10.13, 10.99, 9.15], "O32": [10.37, 10.15, 6.42], "O33": [10.85, 6.95, 7.58], "O34": [1.98, 6.53, 2.33], "O35": [0.61, 4.25, 0.92], "O36": [5.68, 4.45, 6.58], "O37": [0.27, 2.0, 8.65], "O38": [9.81, 2.66, 5.28], "O39": [4.0, 8.75, 7.37], "O40": [4.64, 1.43, 10.72], "O41": [2.02, 6.72, 7.61], "O42": [6.63, 2.12, 0.71], "O43": [2.31, 2.56, 3.18], "O44": [0.53, 8.11, 9.31], "O45": [8.84, 2.58, 2.45], "O46": [6.76, 9.24, 5.72], "O47": [8.51, 5.93, 8.13], "O48": [2.34, 0.88, 1.07], "O49": [6.34, 3.58, 2.67], "O50": [1.36, 5.11, 4.4], "O51": [9.48, 10.23, 1.32], "O52": [10.56, 0.79, 2.93], "O53": [6.78, 1.02, 3.3], "O54": [6.97, 9.44, 1.51], "O55": [10.72, 6.71, 1.57], "O56": [3.85, 10.98, 6.02], "O57": [3.78, 7.14, 5.62], "O58": [7.65, 5.52, 4.67], "O59": [10.01, 5.72, 10.44], "O60": [7.64, 3.94, 10.27], "O61": [2.98, 5.41, 11.24], "O62": [4.44, 6.16, 8.07], "O63": [8.8, 0.68, 6.1], "O64": [1.87, 8.01, 0.22], "O65": [6.29, 0.24, 6.39], "O66": [1.07, 8.8, 6.71], "O67": [2.98, 0.01, 3.55], "O68": [2.47, 0.39, 9.62], "O69": [3.12, 4.03, 7.05], "O70": [11.27, 0.98, 0.4], "O71": [0.74, 10.19, 10.8], "O72": [3.01, 9.03, 3.99], "O73": [6.84, 1.36, 8.74], "O74": [4.89, 3.74, 9.03], "O75": [7.73, 10.74, 7.99], "O76": [4.26, 5.01, 4.05], "O77": [1.16, 2.95, 5.82], "O78": [8.34, 5.67, 1.42], "O79": [8.46, 7.83, 3.58], "O80": [10.28, 5.95, 4.47], "O81": [1.17, 4.69, 9.47], "O82": [10.96, 4.36, 7.49], "O83": [5.42, 10.47, 3.91], "O84": [8.8, 7.98, 0.19], "O85": [8.98, 8.61, 8.41], "O86": [11.08, 3.72, 3.33], "O87": [8.7, 2.96, 7.78], "O88": [1.09, 10.15, 2.43], "O89": [2.82, 9.36, 9.46], "Si90": [2.98, 1.28, 2.51], "Si91": [8.6, 2.3, 6.36], "Si92": [3.53, 7.18, 7.22], "Si93": [1.56, 8.88, 10.3], "Si94": [0.46, 10.25, 6.33], "Si95": [6.07, 2.03, 2.23], "Si96": [6.41, 0.03, 7.99], "Si97": [2.75, 6.85, 0.89], "Si98": [9.26, 7.24, 7.6], "Si99": [3.07, 1.34, 10.81], "Si100": [0.71, 7.64, 7.78], "Si101": [1.84, 4.31, 10.87], "Si102": [9.43, 6.55, 0.59], "Si103": [4.55, 4.57, 7.71], "Si104": [8.79, 6.67, 4.64], "Si105": [8.82, 10.08, 9.07], "Si106": [8.27, 9.43, 0.6], "Si107": [2.06, 10.32, 3.7], "Sb108": [5.01, 0.48, 4.88]}}, "gap_in_hse06_ev": 5.85, "gap_in_r2scan_ev": 4.68, "levels": [{"charges": "+1/0", "above_valence_edge_in_hse06_ev": 2.81, "below_conduction_edge_in_hse06_ev": 3.04, "above_valence_edge_in_r2scan_ev": 1.96}, {"charges": "0/−1", "above_valence_edge_in_hse06_ev": 2.35, "below_conduction_edge_in_hse06_ev": 3.5, "above_valence_edge_in_r2scan_ev": 1.65}, {"charges": "+1/−1", "above_valence_edge_in_hse06_ev": 2.58, "below_conduction_edge_in_hse06_ev": 3.27, "above_valence_edge_in_r2scan_ev": 1.81}], "vertical_levels": [{"from_charge": "+1", "to_charge": "0", "above_valence_edge_in_hse06_ev": 4.72, "below_conduction_edge_in_hse06_ev": 1.13}, {"from_charge": "0", "to_charge": "+1", "above_valence_edge_in_hse06_ev": 1.04, "below_conduction_edge_in_hse06_ev": 4.81}, {"from_charge": "0", "to_charge": "−1", "above_valence_edge_in_hse06_ev": 3.98, "below_conduction_edge_in_hse06_ev": 1.88}, {"from_charge": "−1", "to_charge": "0", "above_valence_edge_in_hse06_ev": 0.98, "below_conduction_edge_in_hse06_ev": 4.87}], "u_by_charge_in_hse06_ev": {"0": -0.46}, "states_in_hse06": [{"charge": "+1", "unpaired_electrons": 0, "lowest_of_the_charges_tried_at_fermi_levels": "below 2.58 eV", "formation_energy_in_r2scan_ev": 5.73, "correction_included_in_hse06_ev": 0.06, "bonds_of_the_added_Sb": "O at 1.87, O at 1.89, O at 1.93, O at 2.00, O at 2.24, O at 2.43 Å", "unpaired_electrons_tried_in_either_method": [0], "starts": {"HSE06": 1, "r²SCAN": 7}, "largest_force_ev_per_angstrom": 0.028, "relaxed_positions_of_atoms_that_moved_over_0.15_angstrom": {"Hf13": [6.31, 4.32, 4.74], "Hf15": [9.23, 4.53, 9.0], "O22": [4.44, 1.81, 2.22], "O23": [4.38, 2.15, 5.03], "O28": [8.96, 7.69, 6.03], "O43": [2.17, 2.47, 3.26], "O47": [8.41, 6.04, 8.05], "O53": [6.57, 1.07, 3.4], "O58": [7.74, 5.63, 4.77], "O89": [2.93, 9.42, 9.56]}}, {"charge": "0", "unpaired_electrons": 1, "carriers": "on or beside the defect", "formation_energy_in_r2scan_ev": 7.69, "bonds_of_the_added_Sb": "O at 1.97, O at 1.99, O at 2.03, O at 2.08 Å", "atoms_with_most_spin": [{"atom": "Sb108", "spin": 0.31}, {"atom": "O23", "spin": 0.29, "from_the_added_atom_angstrom": 2.1, "bonds": "Sb at 2.08, Hf at 2.10, Hf at 2.39 Å"}, {"atom": "O83", "spin": 0.15, "from_the_added_atom_angstrom": 2.0, "bonds": "Sb at 1.97, Hf at 2.11, Hf at 2.16 Å"}], "unpaired_electrons_tried_in_either_method": [1], "starts": {"HSE06": 1, "r²SCAN": 12}, "largest_force_ev_per_angstrom": 0.016, "relaxed_positions_of_atoms_that_moved_over_0.15_angstrom": {"O23": [4.56, 2.51, 5.13], "O53": [6.91, 0.98, 3.12], "O67": [2.88, -0.09, 3.38], "O88": [0.96, 10.02, 2.47]}}, {"charge": "−1", "unpaired_electrons": 0, "carriers": "on or beside the defect", "lowest_of_the_charges_tried_at_fermi_levels": "above 2.58 eV", "formation_energy_in_r2scan_ev": 9.34, "correction_included_in_hse06_ev": 0.22, "bonds_of_the_added_Sb": "O at 1.96, O at 2.06, O at 2.08, O at 2.48 Å", "unpaired_electrons_tried_in_either_method": [0, 2], "starts": {"HSE06": 1, "r²SCAN": 19}, "largest_force_ev_per_angstrom": 0.022, "relaxed_positions_of_atoms_that_moved_over_0.15_angstrom": {"O23": [4.53, 2.87, 4.99], "O36": [5.72, 4.65, 6.6], "O38": [9.71, 2.79, 5.24], "O53": [6.96, 0.97, 3.04], "O65": [6.44, 0.01, 6.47], "O66": [0.96, 8.75, 6.6], "O67": [2.89, -0.06, 3.43], "O76": [4.23, 5.16, 3.94], "O88": [0.98, 10.06, 2.49], "Sb108": [5.03, 0.44, 5.03]}}]}